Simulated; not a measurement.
{"material": "β-Al₀.₅Ga₁.₅O₃/β-Al₁.₅In₀.₂₅Ga₀.₂₅O₃ on β-Al₀.₅Ga₁.₅O₃(−201)", "family": "junctions of β-Ga₂O₃'s alloys", "design": {"substrate": "beta-Al0.5Ga1.5O3", "face": "-201", "first": "beta-Al0.5Ga1.5O3", "second": "beta-Al1.5In0.25Ga0.25O3"}, "junction": "β-Al₀.₅Ga₁.₅O₃/β-Al₁.₅In₀.₂₅Ga₀.₂₅O₃ on β-Al₀.₅Ga₁.₅O₃(−201)", "structure": "β-gallia", "substrate": "β-Al₀.₅Ga₁.₅O₃", "face": "(−201)", "method": {"program": "dft", "version": "0.2.0 for most permittivities and relaxations of superlattices", "settings": "PAW at 520 eV. Each layer is relaxed in r²SCAN as a strained bulk crystal. Its band edges are those of a dielectric-dependent hybrid, which is PBE0 with its share of exact exchange set once to the inverse of the layer's electronic permittivity in r²SCAN. r²SCAN adds the shifts from a finer k-mesh and from spin–orbit coupling. The potentials at the atoms of an r²SCAN superlattice line up the two layers, whose middles are held while the interfaces relax, and the barriers are the mean of its two interfaces'."}, "check_against_measurements": {"summary": "The barrier for electrons was compared with 10 measured junctions of β-(Al,Ga)₂O₃ on β-Ga₂O₃ (Bhuiyan et al., 2020, 2021 and 2023; Wakabayashi et al., 2018), each a valence offset from photoemission plus measured gaps, with up to 52% Al, which was rounded to eighths. Its mean error was 0.07 eV in a value and 0.12 eV in a change between two junctions, but nine of the ten come from one laboratory and are uncertain by 0.15 to 0.2 eV, and four are on (100), which isn't offered here since its calculated value depends by up to 0.2 eV on where the alloy's cell is cut. The barrier for holes, on which the type of alignment rests, failed its check, and the face's effect, alloys with In or more Al, other substrates and the gaps are unchecked.", "properties": {"barrier for electrons": {"bar": "met", "least_change_taken_as_resolved": "0.2 eV"}}, "failed": {"barrier for holes": "an error in a change of 0.133 eV, against a bar of 0.06 and 0.125 for predicting no change"}}, "warnings": "An alloy is one small ordered cell, the interfaces are undoped, and the atoms don't vibrate. Whether a layer could be grown, or would relax its strain, separate or take another structure, is untested.", "definitions": "The barrier for electrons is the second layer's conduction edge less the first's, and that for holes is the first's valence edge less the second's. Of the four methods, the last is the result, and the only one that the check against measurements speaks of. The substrate only sets the lattice in the plane. Strain is positive under tension, against a lattice that in an alloy is interpolated linearly between calculated ones.", "barriers_from_the_first_layer_into_the_second_eV": {"r²SCAN": {"electrons": 0.637, "holes": -0.138}, "HSE06": {"electrons": 0.562, "holes": -0.108}, "dielectric-dependent hybrid": {"electrons": 0.672, "holes": 0.112}, "that hybrid with spin–orbit coupling": {"electrons": 0.672, "holes": 0.112}}, "calculated_alignment": "straddling (type I)", "layers": [{"material": "β-Al₀.₅Ga₁.₅O₃", "is_an_ordered_model_of_an_alloy": true, "strains_along_the_cell_vectors_in_the_plane_percent": [0.0, 0.0], "principal_strains_in_the_plane_percent": [0.0, 0.0], "strain_along_the_growth_percent": -0.04, "mean_bonds_A": {"Al–O": 1.941, "Ga–O": 1.99, "Ga–O in tetrahedra": 1.843}, "electronic_permittivity_r2scan": 3.56, "share_of_exact_exchange": 0.281, "orbitals_of_the_edges_r2scan": {"valence": {"O 2p": 0.984, "Ga 3d": 0.011}, "conduction": {"O 2s": 0.307, "O 2p": 0.046, "Al 3s": 0.075, "Ga 4s": 0.559, "Ga 4p": 0.012}}, "gap_eV": {"r²SCAN": 3.37, "HSE06": 4.502, "dielectric-dependent hybrid": 5.553, "that hybrid with spin–orbit coupling": 5.554}, "structure_before_relaxing_A": {"symbols": ["O", "O", "O", "O", "O", "O", "O", "O", "O", "O", "O", "O", "Al", "Ga", "Al", "Ga", "Ga", "Ga", "Ga", "Ga"], "cell": [[14.598322, 0.0, 0.0], [0.0, 3.007, 0.0], [3.398324, 0.0, 4.651937]], "positions": [[3.262946, 0.0, 1.00947], [10.562107, 1.5035, 1.00947], [12.93723, 0.0, 1.023426], [5.638069, 1.5035, 1.023426], [8.141324, 0.0, 1.232763], [15.440485, 1.5035, 1.232763], [9.855323, 0.0, 3.419173], [2.556162, 1.5035, 3.419173], [5.059416, 0.0, 3.62851], [12.358577, 1.5035, 3.62851], [14.7337, 0.0, 3.642466], [7.434539, 1.5035, 3.642466], [4.983819, 0.0, 0.027912], [12.28298, 1.5035, 0.027912], [13.012827, 0.0, 4.624025], [5.713666, 1.5035, 4.624025], [14.592828, 0.0, 1.790996], [7.293667, 1.5035, 1.790996], [3.403818, 0.0, 2.860941], [10.702979, 1.5035, 2.860941]]}, "structure_after_relaxing_A": {"symbols": ["O", "O", "O", "O", "O", "O", "O", "O", "O", "O", "O", "O", "Al", "Ga", "Al", "Ga", "Ga", "Ga", "Ga", "Ga"], "cell": [[14.598322, 0.0, 0.0], [0.0, 3.007, 0.0], [3.409314, 0.0, 4.650172]], "positions": [[3.338374, 0.0, 0.98453], [10.512331, 1.5035, 1.007306], [12.917642, -0.0, 1.042019], [5.651701, 1.5035, 0.962062], [8.175895, 0.0, 1.195284], [15.456874, 1.5035, 1.225825], [9.831742, -0.0, 3.454888], [2.550763, 1.5035, 3.424346], [5.089994, 0.0, 3.608153], [12.355935, 1.5035, 3.68811], [14.669262, -0.0, 3.665642], [7.495305, 1.5035, 3.642866], [5.008278, 0.0, 0.000463], [12.252828, 1.5035, 0.022596], [12.999359, -0.0, 4.649708], [5.754809, 1.5035, 4.627576], [14.579031, -0.0, 1.806134], [7.297231, 1.5035, 1.777911], [3.428606, 0.0, 2.844038], [10.710405, 1.5035, 2.872261]]}}, {"material": "β-Al₁.₅In₀.₂₅Ga₀.₂₅O₃", "is_an_ordered_model_of_an_alloy": true, "strains_along_the_cell_vectors_in_the_plane_percent": [0.11, 0.6], "principal_strains_in_the_plane_percent": [0.11, 0.6], "strain_along_the_growth_percent": -0.19, "mean_bonds_A": {"In–O": 2.129, "Al–O": 1.951, "Al–O in tetrahedra": 1.78, "Ga–O in tetrahedra": 1.826}, "electronic_permittivity_r2scan": 3.21, "share_of_exact_exchange": 0.312, "orbitals_of_the_edges_r2scan": {"valence": {"O 2p": 0.978, "Al 3p": 0.013}, "conduction": {"O 2s": 0.277, "O 2p": 0.117, "In 5s": 0.217, "Al 3s": 0.2, "Al 3p": 0.02, "Ga 4s": 0.159, "Ga 4p": 0.005}}, "gap_eV": {"r²SCAN": 3.869, "HSE06": 4.956, "dielectric-dependent hybrid": 6.337, "that hybrid with spin–orbit coupling": 6.337}, "structure_before_relaxing_A": {"symbols": ["O", "O", "O", "O", "O", "O", "O", "O", "O", "O", "O", "O", "In", "Al", "Al", "Al", "Al", "Ga", "Al", "Al"], "cell": [[14.598322, 0.0, 0.0], [0.0, 3.007, 0.0], [3.370616, 0.0, 4.604996]], "positions": [[3.256933, 0.0, 0.999284], [10.556094, 1.5035, 0.999284], [12.931134, 0.0, 1.013099], [5.631973, 1.5035, 1.013099], [8.133981, 0.0, 1.220324], [15.433142, 1.5035, 1.220324], [9.834957, 0.0, 3.384672], [2.535796, 1.5035, 3.384672], [5.037803, 0.0, 3.591897], [12.336964, 1.5035, 3.591897], [14.712004, 0.0, 3.605712], [7.412843, 1.5035, 3.605712], [4.983653, 0.0, 0.02763], [12.282814, 1.5035, 0.02763], [12.985284, 0.0, 4.577366], [5.686123, 1.5035, 4.577366], [14.58216, 0.0, 1.772923], [7.282999, 1.5035, 1.772923], [3.386778, 0.0, 2.832072], [10.685939, 1.5035, 2.832072]]}, "structure_after_relaxing_A": {"symbols": ["O", "O", "O", "O", "O", "O", "O", "O", "O", "O", "O", "O", "In", "Al", "Al", "Al", "Al", "Ga", "Al", "Al"], "cell": [[14.598322, 0.0, 0.0], [0.0, 3.007, 0.0], [3.410917, 0.0, 4.60605]], "positions": [[3.062185, 0.0, 1.077432], [10.67268, 1.5035, 0.970823], [12.970098, 0.0, 0.958995], [5.710405, 1.5035, 1.164839], [8.315084, 0.0, 1.201623], [15.321246, 1.5035, 1.259167], [10.118394, 0.0, 3.280481], [2.517321, 1.5035, 3.388683], [4.857569, 0.0, 3.705308], [12.442501, 1.5035, 3.629275], [14.750348, 0.0, 3.574575], [7.234894, 1.5035, 3.570059], [4.9762, 0.0, -0.031488], [12.304773, 1.5035, -0.017461], [13.134546, 0.0, 4.57114], [5.541027, 1.5035, 4.632878], [14.549784, 0.0, 1.771058], [7.412422, 1.5035, 1.72604], [3.297077, 0.0, 2.866692], [10.903834, 1.5035, 2.760385]]}}], "superlattice": {"thicknesses_A": {"β-Al₀.₅Ga₁.₅O₃": 14.0, "β-Al₁.₅In₀.₂₅Ga₀.₂₅O₃": 13.8}, "atoms_held": [1, 4, 7, 10, 13, 16, 19, 22, 25, 28, 31, 34, 37, 40, 43, 46, 49, 52, 55, 58, 61, 64, 67, 70, 73, 76, 79, 82, 85, 88, 91, 94, 97, 100, 103, 106, 109, 112, 115, 118], "structure_before_relaxing_A": {"symbols": ["O", "O", "O", "O", "O", "O", "O", "O", "O", "O", "O", "O", "O", "O", "O", "O", "O", "O", "O", "O", "O", "O", "O", "O", "O", "O", "O", "O", "O", "O", "O", "O", "O", "O", "O", "O", "Al", "Al", "Al", "Ga", "Ga", "Ga", "Al", "Al", "Al", "Ga", "Ga", "Ga", "Ga", "Ga", "Ga", "Ga", "Ga", "Ga", "Ga", "Ga", "Ga", "Ga", "Ga", "Ga", "O", "O", "O", "O", "O", "O", "O", "O", "O", "O", "O", "O", "O", "O", "O", "O", "O", "O", "O", "O", "O", "O", "O", "O", "O", "O", "O", "O", "O", "O", "O", "O", "O", "O", "O", "O", "In", "In", "In", "Al", "Al", "Al", "Al", "Al", "Al", "Al", "Al", "Al", "Al", "Al", "Al", "Ga", "Ga", "Ga", "Al", "Al", "Al", "Al", "Al", "Al"], "cell": [[14.598322, 0.0, 0.0], [0.0, 3.007, 0.0], [5.862371, 0.0, 27.768666]], "positions": [[3.338374, 0.0, 0.98453], [6.747688, 0.0, 5.634702], [10.157002, 0.0, 10.284874], [10.512331, 1.5035, 1.007306], [13.921645, 1.5035, 5.657478], [2.732637, 1.5035, 10.30765], [12.917642, 0.0, 1.042019], [1.728634, 0.0, 5.692191], [5.137948, 0.0, 10.342363], [5.651701, 1.5035, 0.962062], [9.061015, 1.5035, 5.612234], [12.470329, 1.5035, 10.262406], [8.175895, 0.0, 1.195284], [11.585209, 0.0, 5.845456], [14.994523, 0.0, 10.495628], [0.858552, 1.5035, 1.225825], [4.267866, 1.5035, 5.875997], [7.67718, 1.5035, 10.526169], [9.831742, 0.0, 3.454888], [13.241056, 0.0, 8.10506], [16.65037, 0.0, 12.755232], [2.550763, 1.5035, 3.424346], [5.960077, 1.5035, 8.074518], [9.369391, 1.5035, 12.72469], [5.089994, 0.0, 3.608153], [8.499308, 0.0, 8.258325], [11.908622, 0.0, 12.908497], [12.355935, 1.5035, 3.68811], [15.765249, 1.5035, 8.338282], [4.576241, 1.5035, 12.988454], [14.669262, 0.0, 3.665642], [3.480254, 0.0, 8.315814], [6.889568, 0.0, 12.965986], [7.495305, 1.5035, 3.642866], [10.904619, 1.5035, 8.293038], [14.313933, 1.5035, 12.94321], [5.008278, 0.0, 0.000463], [8.417592, 0.0, 4.650635], [11.826906, 0.0, 9.300807], [12.252828, 1.5035, 0.022596], [1.06382, 1.5035, 4.672768], [4.473134, 1.5035, 9.32294], [12.999359, 0.0, 4.649708], [16.408673, 0.0, 9.29988], [5.219665, 0.0, 13.950052], [5.754809, 1.5035, 4.627576], [9.164123, 1.5035, 9.277748], [12.573437, 1.5035, 13.92792], [14.579031, 0.0, 1.806134], [3.390023, 0.0, 6.456306], [6.799337, 0.0, 11.106478], [7.297231, 1.5035, 1.777911], [10.706545, 1.5035, 6.428083], [14.115859, 1.5035, 11.078255], [3.428606, 0.0, 2.844038], [6.83792, 0.0, 7.49421], [10.247234, 0.0, 12.144382], [10.710405, 1.5035, 2.872261], [14.119719, 1.5035, 7.522433], [2.930711, 1.5035, 12.172605], [13.290127, 0.0, 15.027948], [16.701044, 0.0, 19.633998], [5.513639, 0.0, 24.240048], [6.3023, 1.5035, 14.921339], [9.713217, 1.5035, 19.527389], [13.124134, 1.5035, 24.133439], [8.599718, 0.0, 14.909511], [12.010635, 0.0, 19.515561], [15.421552, 0.0, 24.121611], [15.938347, 1.5035, 15.115355], [4.750942, 1.5035, 19.721405], [8.161859, 1.5035, 24.327455], [3.944704, 0.0, 15.152139], [7.355621, 0.0, 19.758189], [10.766538, 0.0, 24.364239], [10.950866, 1.5035, 15.209683], [14.361783, 1.5035, 19.815733], [17.7727, 1.5035, 24.421783], [5.748014, 0.0, 17.230997], [9.158931, 0.0, 21.837047], [12.569848, 0.0, 26.443097], [12.745263, 1.5035, 17.339199], [16.15618, 1.5035, 21.945249], [19.567097, 1.5035, 26.551299], [15.085511, 0.0, 17.655824], [18.496428, 0.0, 22.261874], [7.309023, 0.0, 26.867924], [8.072121, 1.5035, 17.579791], [11.483038, 1.5035, 22.185841], [14.893955, 1.5035, 26.791891], [10.379968, 0.0, 17.525091], [13.790885, 0.0, 22.131141], [17.201802, 0.0, 26.737191], [17.462836, 1.5035, 17.520575], [6.275431, 1.5035, 22.126625], [9.686348, 1.5035, 26.732675], [15.204142, 0.0, 13.919028], [4.016737, 0.0, 18.525078], [7.427654, 0.0, 23.131128], [7.934393, 1.5035, 13.933055], [11.34531, 1.5035, 18.539105], [14.756227, 1.5035, 23.145155], [8.764166, 0.0, 18.521656], [12.175083, 0.0, 23.127706], [15.586, 0.0, 27.733756], [15.768969, 1.5035, 18.583394], [19.179886, 1.5035, 23.189444], [2.13011, 1.5035, 0.026828], [10.179404, 0.0, 15.721574], [13.590321, 0.0, 20.327624], [17.001238, 0.0, 24.933674], [17.640364, 1.5035, 15.676556], [6.452959, 1.5035, 20.282606], [9.863876, 1.5035, 24.888656], [13.525019, 0.0, 16.817208], [16.935936, 0.0, 21.423258], [5.748531, 0.0, 26.029308], [6.533454, 1.5035, 16.710901], [9.944371, 1.5035, 21.316951], [13.355288, 1.5035, 25.923001]]}, "structure_after_relaxing_A": {"symbols": ["O", "O", "O", "O", "O", "O", "O", "O", "O", "O", "O", "O", "O", "O", "O", "O", "O", "O", "O", "O", "O", "O", "O", "O", "O", "O", "O", "O", "O", "O", "O", "O", "O", "O", "O", "O", "Al", "Al", "Al", "Ga", "Ga", "Ga", "Al", "Al", "Al", "Ga", "Ga", "Ga", "Ga", "Ga", "Ga", "Ga", "Ga", "Ga", "Ga", "Ga", "Ga", "Ga", "Ga", "Ga", "O", "O", "O", "O", "O", "O", "O", "O", "O", "O", "O", "O", "O", "O", "O", "O", "O", "O", "O", "O", "O", "O", "O", "O", "O", "O", "O", "O", "O", "O", "O", "O", "O", "O", "O", "O", "In", "In", "In", "Al", "Al", "Al", "Al", "Al", "Al", "Al", "Al", "Al", "Al", "Al", "Al", "Ga", "Ga", "Ga", "Al", "Al", "Al", "Al", "Al", "Al"], "cell": [[14.598322, 0.0, 0.0], [0.0, 3.007, 0.0], [5.862371, 0.0, 27.768666]], "positions": [[3.286774, -0.0, 0.94392], [6.747688, 0.0, 5.634702], [10.138181, -0.0, 10.285135], [10.507764, 1.5035, 0.975333], [13.921645, 1.5035, 5.657478], [2.749873, 1.5035, 10.265676], [12.926081, 0.0, 1.009305], [1.728634, 0.0, 5.692191], [5.120038, -0.0, 10.37678], [5.657522, 1.5035, 0.949446], [9.061015, 1.5035, 5.612234], [12.435081, 1.5035, 10.234977], [8.178358, 0.0, 1.195605], [11.585209, 0.0, 5.845456], [15.005165, 0.0, 10.5137], [0.908941, 1.5035, 1.220795], [4.267866, 1.5035, 5.875997], [7.653812, 1.5035, 10.508162], [9.829969, 0.0, 3.445254], [13.241056, 0.0, 8.10506], [16.907051, 0.0, 12.668431], [2.557872, 1.5035, 3.431306], [5.960077, 1.5035, 8.074518], [9.295652, 1.5035, 12.719525], [5.075051, -0.0, 3.591347], [8.499308, 0.0, 8.258325], [11.77839, -0.0, 12.983253], [12.343762, 1.5035, 3.6828], [15.765249, 1.5035, 8.338282], [4.746888, 1.5035, 13.001858], [14.666184, 0.0, 3.649959], [3.480254, 0.0, 8.315814], [7.010031, 0.0, 12.988723], [7.489995, 1.5035, 3.64257], [10.904619, 1.5035, 8.293038], [14.091582, 1.5035, 12.858652], [4.99746, -0.0, 0.003537], [8.417592, 0.0, 4.650635], [11.802595, -0.0, 9.277404], [12.245681, 1.5035, -0.019071], [1.06382, 1.5035, 4.672768], [4.478524, 1.5035, 9.294884], [12.996043, 0.0, 4.630807], [16.408673, 0.0, 9.29988], [5.375944, 0.0, 13.965794], [5.742079, 1.5035, 4.608895], [9.164123, 1.5035, 9.277748], [12.407438, 1.5035, 14.012849], [14.601089, 0.0, 1.772626], [3.390023, 0.0, 6.456306], [6.802752, -0.0, 11.13233], [7.303829, 1.5035, 1.775467], [10.706545, 1.5035, 6.428083], [14.075189, 1.5035, 11.006626], [3.408142, 0.0, 2.805835], [6.83792, 0.0, 7.49421], [10.170377, -0.0, 12.146353], [10.704877, 1.5035, 2.843666], [14.119719, 1.5035, 7.522433], [3.162171, 1.5035, 12.081916], [13.342748, 0.0, 15.068104], [16.701044, 0.0, 19.633998], [5.533651, 0.0, 24.241715], [6.31217, 1.5035, 14.959731], [9.713217, 1.5035, 19.527389], [13.101636, 1.5035, 24.179469], [8.598055, -0.0, 14.939034], [12.010635, 0.0, 19.515561], [15.430369, 0.0, 24.098663], [15.920375, 1.5035, 15.121649], [4.750942, 1.5035, 19.721405], [8.196569, 1.5035, 24.35804], [3.942371, -0.0, 15.163243], [7.355621, 0.0, 19.758189], [10.751466, 0.0, 24.326769], [10.910701, 1.5035, 15.233109], [14.361783, 1.5035, 19.815733], [17.787252, 1.5035, 24.436993], [5.755659, -0.0, 17.251638], [9.158931, 0.0, 21.837047], [12.322526, -0.0, 26.530315], [12.747939, 1.5035, 17.342853], [16.15618, 1.5035, 21.945249], [19.648405, 1.5035, 26.558996], [15.100328, 0.0, 17.674213], [18.496428, 0.0, 22.261874], [7.435372, 0.0, 26.813751], [8.087755, 1.5035, 17.585763], [11.483038, 1.5035, 22.185841], [14.727776, 1.5035, 26.793376], [10.386238, -0.0, 17.543281], [13.790885, 0.0, 22.131141], [17.081879, -0.0, 26.72047], [17.465017, 1.5035, 17.522295], [6.275431, 1.5035, 22.126625], [9.908823, 1.5035, 26.80079], [15.208875, 0.0, 13.897737], [4.016737, 0.0, 18.525078], [7.450278, 0.0, 23.152016], [7.945374, 1.5035, 13.974107], [11.34531, 1.5035, 18.539105], [14.752375, 1.5035, 23.16928], [8.769703, -0.0, 18.542838], [12.175083, 0.0, 23.127706], [15.432167, -0.0, 27.731123], [15.781347, 1.5035, 18.600948], [19.179886, 1.5035, 23.189444], [2.299754, 1.5035, -0.052002], [10.159677, -0.0, 15.758928], [13.590321, 0.0, 20.327624], [16.991952, 0.0, 24.917261], [17.621857, 1.5035, 15.675788], [6.452959, 1.5035, 20.282606], [9.908642, 1.5035, 24.942852], [13.546124, -0.0, 16.854708], [16.935936, 0.0, 21.423258], [5.829238, 0.0, 26.025566], [6.539534, 1.5035, 16.744395], [9.944371, 1.5035, 21.316951], [13.148593, 1.5035, 26.001483]]}}, "run_times": ["r²SCAN relaxation of a strained layer in the DFT code, 2 runs (20 atoms): 19 to 57 s each on 16 vCPUs (AMD EPYC, Intel Xeon).", "r²SCAN bands and permittivity of a strained layer in the DFT code, 2 runs (20 atoms): 43 to 104 s each on 16 vCPUs (AMD EPYC, Intel Xeon).", "r²SCAN, HSE06, dielectric-dependent hybrid and spin–orbit levels of a strained layer in the DFT code, 2 runs (20 atoms): 29 to 35 s each on 16 vCPUs (AMD EPYC).", "r²SCAN relaxation of the superlattice (120 atoms): 59 s on 16 vCPUs (AMD EPYC)."]}